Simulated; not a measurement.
{"formula": "MoBr3", "space_group": "P6_3/mcm", "property": "orbital make-up of the electronic states", "method": {"name": "r²SCAN+U+rVV10 (U = 2.7 eV on Mo), with Löwdin's projections of the states", "program": "our DFT code", "known_error": "In our tests on eleven compounds of Cr to Ni, VASP's U, which acts on other orbitals than our DFT code's, gave the d states 1 to 9 points more of the valence edge, in one made the lowest empty state another band's, and moved the d states' centre up by up to 0.4 eV and the anion's p down by up to 0.6 in the five where those were compared, while another choice of orbitals often changes a share by 10 to 60% of itself."}, "notes": ["Our DFT code projects the states on free atoms' orbitals, made orthogonal by Löwdin's method, and our own script averages over energy, so counts and shares are approximate.", "A shell's centre is the mean energy of the middle 80% of its filled states, over all its element's atoms, and its marks are the means around their 10% and 90% points. Its count includes its share of the bonds, so a formally empty shell has one too.", "Energies are from the valence-band top, and states are counted down to −17 eV. A shell may have gaps between its marks, so its centre is a mean and needn't be a level. Weight in a distant band can pull a mark far out, and the centre too.", "The U lowers the filled states of the shell that it acts on and raises the empty ones, so these figures depend on its size.", "The shares of the highest filled and the lowest empty state are means over any states that are degenerate with them. Those within 0.3 eV can differ, since a flatter band nearby can outweigh that state.", "The rest of the states lies in shells that aren't named, such as most elements' outer s, or in no orbital, as between the atoms. Most metals' empty p shells aren't projected on, so their neighbours' counts and shares take in part of that weight.", "These states are calculated without spin–orbit coupling, which would split Br 4p.", "The remaining notes are on the crystal's structure and ground state.", "A real form can lie above another if it is made at high pressure or temperature. DFT can also misrank two forms, as r²SCAN puts rutile above anatase, and hcp Co above bcc.", "r²SCAN+U+rVV10 can choose the wrong magnetic order, or give one to a crystal that really has none."], "caution": "The crystal's structure or ground state is in some doubt; see the notes after the results.", "values": {"filled_shells": {"Mo 4d": {"electrons_per_atom": 4.7, "centre_eV": -2.49, "lower_mark_eV": null, "upper_mark_eV": -0.3}, "Br 4p": {"electrons_per_atom": 5.3, "centre_eV": -1.95, "lower_mark_eV": -3.7, "upper_mark_eV": -0.4}}, "shares_within_0.3_eV_of_the_valence_band_top_percent": {"Br 4p": 69, "Mo 4d": 30, "the rest": 1}, "shares_within_0.3_eV_of_the_conduction_band_bottom_percent": {"Mo 4d": 63, "Br 4p": 32, "the rest": 5}, "shares_of_the_highest_filled_state_percent": {"Br 4p": 77, "Mo 4d": 22, "the rest": 1}, "shares_of_the_lowest_empty_state_percent": {"Mo 4d": 64, "Br 4p": 32, "the rest": 4}}, "structure": {"cell": {"a": 6.558, "c": 6.422}, "sites": [["Mo", "2b", 0, 0, 0], ["Br", "6g", 0.3158, 0, 0.25]], "relaxed_in": "r²SCAN+U+rVV10 (U = 2.7 eV on Mo)", "starting_structure": "a measured one from the Crystallography Open Database"}, "ground_state": {"method": "r²SCAN+U+rVV10", "program": "our DFT code", "energy_above_hull_meV_per_atom": 31, "magnetic_order": "antiferromagnetic"}, "notes_on_the_results": {"notes": ["Part of Mo 4d lies far down, among the s bands, which pull its lower mark down to −5.5 eV, so that isn't given as a value.", "The remaining notes are on the crystal's structure and ground state.", "The crystal's relaxation began in space group Pmmn with 16 atoms in the primitive cell, and ended within 0.03 Å of the higher symmetry of space group P6_3/mcm.", "The crystal lies 31 meV per atom above another structure of this formula, one built by analogy with a form of CrBr₃, in space group R-3.", "The gap in r²SCAN+U+rVV10 may be too narrow, but a U on Mo or W can also open a gap in a crystal that is really a metal.", "A U works against bonds between atoms of Mo or W, and favours moments in their place: in our tests with r²SCAN, it removed the pairs of MoO₂'s measured structure, and took the real La₂Mo₂O₇ from 9 to 67 meV per atom above the hull. Here such atoms have moments and lie near enough to bond, so those moments, the structure and any gap may be false, and the crystal may seem more stable than it is."]}, "run_times": {"this_property": ["Our DFT code, r²SCAN+U+rVV10 single point with density of states (16 atoms, 48 k-points, 405-point k-mesh for the density of states, spin-polarised): 75 s on 16 vCPUs (AMD EPYC)."]}}